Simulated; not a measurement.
{"formula": "Ba2ZrTiS6", "space_group": "R-3m", "property": "lattice thermal conductivity", "of": {"temperature_K": 300}, "method": {"name": "harmonic phonons by finite displacements in r²SCAN", "program": "Our DFT code for the forces and phonopy 4.13 for the interpolation, with our own scripts for the force constants and sums", "known_error": "In our tests of r²SCAN, 11 of 136 crystals with a measured structure had an imaginary mode, and in 7 crystals whose lowest mode was at 20i to 73i cm⁻¹, VASP's lay within 9 cm⁻¹ of it."}, "notes": ["Wavevectors q are in the reciprocal axes of the conventional cell."], "caution": "Some of these results are doubtful; see the notes after them.", "structure": {"cell": {"a": 6.932, "c": 35.149}, "sites": [["Ba", "6c", 0, 0, 0.1271], ["Ba", "6c", 0, 0, 0.2918], ["Zr", "6c", 0, 0, 0.4128], ["Ti", "3a", 0, 0, 0], ["Ti", "3b", 0, 0, 0.5], ["S", "18h", 0.1618, 0.8382, 0.0397], ["S", "18h", 0.1646, 0.8354, 0.459]], "relaxed_in": "r²SCAN", "starting_structure": "a calculated one from the Alexandria database"}, "values": {"conductivity_W_per_m_K": null}, "ground_state": {"method": "r²SCAN", "program": "our DFT code", "energy_above_hull_meV_per_atom": 41, "magnetic_order": "none"}, "notes_on_the_results": {"notes": ["No conductivity was calculated, since the Boltzmann equation needs every phonon to be real.", "With so small a gap the electrons are smeared by 0.15 eV, as a metal's are, which can put some of them across it.", "There are imaginary modes at 4 of the 4 wavevectors that were calculated. The lowest calculated mode is 76i cm⁻¹ at q = (0, 0, 3/2). It has 99% of its kinetic energy on S. S moves furthest. So the crystal would distort at 0 K, unless zero-point motion prevents it. Heat can make such a structure stable, which harmonic phonons can't show.", "The remaining notes are on the crystal's structure and ground state.", "In r²SCAN, a gap as narrow as this crystal's is often half the real one, or less."]}, "run_times": {"this_property": ["Our DFT code, r²SCAN single point, 65 runs: from 14 s (20 atoms, 128 k-points) to 2.3 min (40 atoms, 64 k-points) on 16 vCPUs, summing to 66 min.", "phonopy, phonon spectrum and thermal properties from given force constants (20 atoms): 3 s on 4 vCPUs (Intel Xeon).", "phonopy, phonon density of states from given force constants (20 atoms): 2 s on 4 vCPUs (Intel Xeon).", "Together these used 18 vCPU-hours."]}}